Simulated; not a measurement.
{"formula": "Ca3YCo8P8", "space_group": "P4/mmm", "property": "magnetocrystalline anisotropy and orbital moments", "method": {"name": "r²SCAN with spin–orbit coupling, in the projected form, by second variation, summed by tetrahedra, without the spins' canting", "program": "dft", "known_error": "On 20 ferromagnetic metals in our tests, given their measured structures and orders, it had the measured easy direction for 16 and the anisotropy constant within a factor of two for 10, but another order can reverse its sign. r²SCAN has no unique form for spins that can tilt. On 60 random magnets with small cells, in the DFT code but with smearing, older PAW data and coarser k-meshes, the spin–orbit part in its multicollinear form, which we trust less, differed from the projected form's by a median of 21%, and had the other sign for 6."}, "notes": ["The anisotropy is for 0 K, and includes the dipolar energy. We haven't tested the orbital moments against measurements.", "An element's sites are numbered as they come in the structure.", "The remaining notes are on the crystal's structure and ground state.", "r²SCAN puts the magnetic metals Cr, Fe and Co too low in energy beside many of their compounds, so one that has been made can seem unstable, most of all where that element is among its competing phases.", "r²SCAN can give a metal moments that are too large, or that the real one lacks, and can choose the wrong order."], "caution": "The crystal's structure or ground state is in some doubt; see the notes after the results.", "values": {"anisotropy_constant_MJ_per_m3": -0.37, "anisotropy_energy_meV_per_magnetic_atom": -0.08, "easy_plane_at_right_angles_to": "c", "direction_is_clear_of_the_k_point_error": true, "field_that_turns_it_out_of_the_plane_T": 3.9, "spin_magnetisation_T": 0.24, "orbital_moments_μB": {"spins along c": {"Y": 0.004, "Co1": 0.024, "Co2": 0.028}, "spins along a": {"Y": 0.008, "Co1": 0.012, "Co2": 0.016}}}, "structure": {"cell": {"a": 3.842, "c": 18.882}, "sites": [["Ca", "1a", 0, 0, 0], ["Ca", "2h", 0.5, 0.5, 0.2517], ["Y", "1b", 0, 0, 0.5], ["Co", "4i", 0, 0.5, 0.1259], ["Co", "4i", 0, 0.5, 0.377], ["P", "2g", 0, 0, 0.1847], ["P", "2g", 0, 0, 0.3172], ["P", "2h", 0.5, 0.5, 0.0674], ["P", "2h", 0.5, 0.5, 0.4354]], "relaxed_in": "r²SCAN", "starting_structure": "a guess, made by putting other elements into another crystal's structure, and relaxing or resizing it with learned potentials"}, "ground_state": {"method": "r²SCAN", "program": "dft", "energy_above_hull_meV_per_atom": 1, "magnetic_order": "ferromagnetic", "kind_of_order_is_decided_in_this_method": false}, "notes_on_the_results": {"notes": ["Spin–orbit coupling is added to the collinear state by second variation. In r²SCAN the spin moments within atomic spheres are Co1 0.72, Co2 0.80 μB.", "The spins lie in the plane at right angles to c. Along c they cost 0.080 meV per magnetic atom more, so K = −0.369 MJ/m³, to within about 0.021 from the k-points and how they are summed.", "In meV per magnetic atom, the energy along a less that along c is made of −0.075 from spin–orbit coupling in second variation with smearing, −0.001 from removing the smearing and −0.004 from the dipolar fields between the atoms (without a sample's shape). Half the change in each element's spin–orbit energy is Ca −0.001, Y −0.002, Co −0.075, P +0.004. That splits what two elements cause together equally between them, and would add up to the first part if second order were exact.", "Orbital moments are means over a site's atoms, projected on orthogonalised (Löwdin) atomic orbitals, in second variation, and positive where parallel to the atom's spin.", "As a magnet it has no easy axis, and so no magnetic hardness.", "The dipolar part is summed over the spin density of the run without spin–orbit coupling. It leaves out each atom's field on itself, taking an atom to be all the points that lie nearest to it.", "In its projected form, r²SCAN sees the spin density only along the direction that is being tested, so a tilt of the spins away from that direction has no exchange field. Symmetry lets the spins cant when they lie along some of these directions. The projected form leaves out the energy of that canting, which can exceed the whole anisotropy, and reverse its sign.", "The finest k-mesh has 1,296 points. The directions' energies are summed on it by tetrahedra, which have no smearing but converge more slowly with the k-mesh. The density, the spin and orbital moments and the elements' shares have a Gaussian smearing of 0.1 eV. The PAW data and the cutoff, of 561 eV, are the defaults of the DFT code.", "The remaining notes are on the crystal's structure and ground state.", "The magnetic order is undecided, since the lowest states are too close to rank with confidence."]}, "run_times": {"this_property": ["r²SCAN single point (20 atoms, 162 k-points, spin-polarised): 20 s on 8 vCPUs (Intel Xeon).", "NumPy and SciPy, dipolar sum over the spin density: 8 s on 8 vCPUs (Intel Xeon).", "r²SCAN single point with force-theorem magnetic anisotropy, continued from the converged state, 2 runs (20 atoms, 162 k-points, spin-polarised): 66 s and 3.4 min (1,296-point k-mesh for the non-self-consistent bands) on 8 vCPUs (Intel Xeon).", "Together these used 40 vCPU-minutes."]}}